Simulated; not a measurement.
{"formula": "ZnO2", "space_group": "Pa-3", "property": "point defect", "of": {"defect": "F on O's site"}, "method": {"name": "HSE06 supercell at one k-point, with the atoms held where r²SCAN left them after a search in PBEsol, and corrected for its size", "program": "VASP 6.6.1, with our DFT code for the band gap and the permittivities, and pydefect 0.10.1 for the correction", "known_error": "Twenty donors' levels were 0.13 eV from measured ones on average, but the eight deeper than 0.1 eV were 0.3 off and the worst 1.2; it binds localised holes less deeply than our study in r²SCAN, by up to 2 eV in the widest gaps."}, "notes": ["Charges from +1 to −1 were calculated, in a supercell of 96 atoms whose images lie 9.7 Å apart. There, at one mean-value k-point, away from Γ, VASP relaxed seven defect structures with PBEsol, and then, with r²SCAN, the best at each charge that the defect held. A relaxation stops, often at its first step in the second functional, once it is predicted to gain under 4 meV more in the first or 8 meV in the second, and that gain is counted. One that runs out of steps may have up to 50 meV left. The size correction (after Kumagai and Oba) uses a static permittivity of 9.9.", "Only the nearest neighbours are listed, so longer bonds may be left out.", "The remaining notes are on the crystal's structure and ground state.", "The gap in r²SCAN is typically 20 to 30% too narrow, by our tests."], "caution": "Some of these results are doubtful; see the notes after them.", "values": {"host_band_gap_eV": 4.47, "stable_charges": [0, -1], "further_charges_may_be_stable": true, "transition_levels": [{"charges": "0/-1", "above_valence_band_eV": 1.08, "below_conduction_band_eV": 3.39}]}, "structure": {"cell": {"a": 4.873}, "sites": [["Zn", "4a", 0, 0, 0], ["O", "8c", 0.4122, 0.4122, 0.4122]], "relaxed_in": "r²SCAN", "starting_structure": "a calculated one from the Materials Project"}, "ground_state": {"method": "r²SCAN", "program": "our DFT code", "energy_above_hull_meV_per_atom": 213, "magnetic_order": "none"}, "notes_on_the_results": {"notes": ["VASP then ran HSE06 on two of the defect's structures and on the perfect cell, with the atoms held. Those are the states that were stable in r²SCAN or might become so, and the hybrid hasn't tested any other charge. The valence-band top is the perfect cell's highest level, moved by r²SCAN's step from its k-point to the true top, and the gap of 4.5 eV is HSE06's by our DFT code.", "As the Fermi level rises through the gap, the defect's charge goes from 0 to −1. (0/−1) lies 1.08 eV above the valence-band top and 3.39 eV below the conduction-band bottom. No positive state was found to be stable in the gap (but no starting structure put a second hole into the first one's distortion).", "Counting from the valence-band top, the study from r²SCAN's energies, in the same gap, has (0/−1) at 1.21 eV. That study's energy at a charge of 0 isn't plain r²SCAN's, whose self-interaction tends to spread a carrier. The trapped hole's energy is taken from its orbital, as calculated in the same structure without that carrier.", "At a charge of 0, with one unpaired electron and 82% of the atoms' spin on one O, it has 3 Zn at 2.07 Å and 1 O at 2.21 Å, where O had 1 O at 1.48 Å and 3 Zn at 2.10 Å, and lies 0.3 Å off the site. At a charge of −1, it has 3 Zn at 2.01 Å and 1 O at 2.43 Å, where O had 1 O at 1.48 Å and 3 Zn at 2.10 Å, and lies 0.5 Å off the site.", "At a charge of −1, HSE06 leaves a force of 0.9 eV/Å, net of any in the perfect cell, on an atom, so that state might gain up to some tenths of an eV by relaxing. With self-interaction taken out, the study in r²SCAN traps a hole 1.21 eV from the valence-band top, at a charge of 0. Methods can differ by half an eV or more on such a carrier, even on one structure.", "HSE06 often makes so wide a gap too narrow, by a few tenths of an eV or, in the widest, by over 2 eV, so levels may lie further from one edge or both than is given, and one just inside the true gap may be missed.", "The remaining notes are on the crystal's structure and ground state.", "Learned potentials relaxed some other structures of this formula and put them higher, and DFT didn't calculate them, so one may still be lower."]}, "run_times": {"this_property": ["Our DFT code, r²SCAN single point (12 atoms, 5×5×5 k-mesh): 4 s on 4 vCPUs (AMD EPYC).", "Our DFT code, HSE06 single point with band energies, 2 runs (12 atoms, 5×5×5 k-mesh): 24 s (bands at 1 k-point) and 27 s (bands at 2 k-points) on 16 vCPUs.", "Our DFT code, r²SCAN single point with band energies (12 atoms, 250 k-points, bands at 4 k-points): 5 s on 4 vCPUs (AMD EPYC).", "Our DFT code, r²SCAN DFPT Γ-point phonons, permittivity and Born charges with their ground state (12 atoms, 5×5×5 k-mesh, further k-points of its own for the field's response): 15 s on 16 vCPUs (AMD EPYC).", "pydefect, finite-size charge corrections, 21 runs: 3 to 4 s each on 4 vCPUs (AMD EPYC), summing to 73 s.", "Its runs, timed or not, include those on the perfect crystal, and the semilocal search for the defect's structures."]}}